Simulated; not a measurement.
{"formula": "Y12Ru6Sn", "space_group": "Im-3", "property": "relaxed structure and formation energy", "method": {"name": "r²SCAN", "program": "dft", "known_error": "On alloys and other crystals with few anions or none in our tests, it missed measured formation enthalpies by 0.05 eV per atom and volumes by 1.5% on average. Its competing phases and elements may have used any of our builds. Put on one zero, their energies agreed within 0.13 meV per atom in nine of ten, but about one magnetic run in fifty ended in another state."}, "notes": ["A learned potential took the relaxation's first steps, and DFT finished it. No distortion of lower symmetry was looked for, except any that an order of spins or orbitals brings, so the crystal may be unstable against one.", "The values with spin–orbit coupling rest on a further run, with no atom moved and the spins started along c. All the others leave it out.", "The hull is built from a list of measured and predicted phases of these elements, in the same method. Most of those were relaxed by a learned potential and then loosely by DFT, which in a few left the potential's cell as it was.", "In our tests the cohesive energies of 22 transition metals missed by 0.4 eV per atom on average, and a compound carries its elements' errors in proportion.", "The states at the Fermi level are averaged over about 0.1 eV.", "The formation energy is relative to hcp Y (ferromagnetic in r²SCAN, unlike the real metal; the moments lower that metal by about 40 meV per Y atom), hcp Ru and grey Sn.", "Our list of phases has no other structure of this formula, so none was compared.", "r²SCAN puts grey tin, the reference for Sn, about 0.1 eV per atom too far below white tin, the metal (against the real difference in Mehl et al., arXiv:2010.07168). So a metal's formation energy can be about 0.1 eV too high for each Sn atom, as our fit to measured intermetallics also finds, with a wide scatter. That changes its energy above the hull only where elemental Sn is a competing phase."], "caution": "Some of these results are doubtful; see the notes after them.", "structure": {"cell": {"a": 9.867}, "sites": [["Y", "24g", 0, 0.1938, 0.2982], ["Ru", "12e", 0.1217, 0, 0.5], ["Sn", "2a", 0, 0, 0]], "relaxed_in": "r²SCAN", "before_relaxation": {"source": "a calculated one from the Alexandria database", "space_group": "Im-3", "cell": {"a": 9.875}, "sites": [["Y", "24g", 0, 0.1942, 0.296], ["Ru", "12e", 0.1232, 0, 0.5], ["Sn", "2a", 0, 0, 0]]}}, "values": {"formation_energy_eV_per_atom": -0.337, "energy_above_hull_meV_per_atom": 69, "cohesive_energy_eV_per_atom": 5.1, "band_gap_eV": 0.0, "states_at_fermi_level_per_eV_per_atom": 0.71, "unenhanced_sommerfeld_coefficient_mJ_per_K2_per_mol_of_atoms": 1.68, "density_g_per_cm3": 6.2, "volume_Å3_per_atom": 25.28, "magnetic_order": "ferromagnetic", "kind_of_order_is_decided_in_this_method": false, "net_moment_μB_per_formula_unit": 1.92, "formation_energy_with_spin_orbit_eV_per_atom": -0.336, "band_gap_with_spin_orbit_eV": 0.0, "states_at_fermi_level_with_spin_orbit_per_eV_per_atom": 0.71, "dimensions_of_bonding": 3, "is_polar": false, "nearest_neighbours_Å": {"Ru–Ru": 2.4, "Y–Ru": 2.7, "Y–Sn": 3.51}, "neighbours": {"Y": "4 Ru (1 at 2.70, 2 at 3.01 and 1 at 3.49 Å), 1 Sn at 3.51 Å and 8 Y (4 at 3.62 and 4 at 3.66 Å)", "Ru": "1 Ru at 2.40 Å and 8 Y (2 at 2.70, 4 at 3.01 and 2 at 3.49 Å)", "Sn": "12 Y at 3.51 Å [icosahedron]"}, "lowest_mixture_of_other_formulas": [{"formula": "Y3Ru2", "space_group": "I4/mmm", "share_of_atoms": 0.526, "formation_energy_eV_per_atom": -0.331, "structure_is_by_analogy": true}, {"formula": "Y7Ru3", "space_group": "Pnma", "share_of_atoms": 0.263, "formation_energy_eV_per_atom": -0.326, "structure_is_by_analogy": true}, {"formula": "Y5RuSn2", "space_group": "Pnma", "share_of_atoms": 0.21, "formation_energy_eV_per_atom": -0.692, "structure_is_by_analogy": true}], "energy_above_that_mixture_meV_per_atom": 69}, "notes_on_the_results": {"notes": ["The magnetic order is undecided, since the lowest states are too close to rank with confidence. DFT often gives a metal weak moments that the real one lacks, so this one's may not be real."]}, "run_times": {"relaxation_and_ground_state": ["The learned potential PET-MAD, first guess at the structure, which DFT may not use (19 atoms): 14 s on 4 vCPUs (Intel Xeon).", "r²SCAN single point, 4 runs (19 atoms): from 13 s (4×4×4 k-mesh, light settings) to 29 s (4×4×4 k-mesh, spin-polarised, light settings) on 4 vCPUs (Intel Xeon), summing to 97 s.", "r²SCAN single point, 8 runs: from 10 s (19 atoms, 6×6×6 k-mesh) to 45 s (38 atoms, 32 k-points, spin-polarised, light settings) on 16 vCPUs, summing to 3.6 min.", "r²SCAN relaxation, 2 runs (19 atoms, 5×5×5 k-mesh): 6 s (4 steps) and 28 s (spin-polarised, 5 steps) on 16 vCPUs.", "r²SCAN single point with band energies (19 atoms, 6×6×6 k-mesh, bands at 35 k-points, spin-polarised): 19 s on 16 vCPUs (AMD EPYC).", "r²SCAN single point with density of states (19 atoms, 4×4×4 k-mesh, 8×8×8 k-mesh for the density of states, spin-polarised): 11 s on 16 vCPUs (AMD EPYC).", "r²SCAN+SOC single point with density of states (19 atoms, 4×4×4 k-mesh, 8×8×8 k-mesh for the density of states): 4.5 min on 16 vCPUs (Intel Xeon).", "Together these used 2.6 vCPU-hours."]}}